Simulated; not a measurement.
{"film": "amorphous In₂O₃", "defect": "one H in an oxygen vacancy", "method": "Plane-wave PAW DFT in VASP 6.6.1, with the potentials In_d, Ga_d_GW, Zn, O and H, at 450 eV, in a periodic amorphous cell of about 72 metal atoms, made self-consistent at the one k-point (¼, ¼, ¼). Each run begins with a rough one in PBEsol, which in a charged cell gives a BRMIX warning, as it starts from neutral atoms. Every run is a single point at a structure that r²SCAN relaxed in our DFT code, in a cell that a learned potential had quenched. A defect's structure is a minimum from a search about one site. It needn't be the lowest there, nor its charge the stable one. The cell has one defect for about 100 O, and a uniform background cancels any charge. Its O are matched to the perfect film's by the least movement, which also names any vacant site, and a distance from the defect is from the nearest of that site and its H. r²SCAN and LAK are meta-GGAs, and HSE06 is a screened hybrid. A quadrupole coupling, as NMR sees it, is C_Q = eQV_zz/h, where V_zz is the largest principal value in size of the electric field gradient at the nucleus, with the atoms at rest and no spin. η is that tensor's asymmetry, from 0 to 1, and near 1 the sign of C_Q means little. Q is 2.85783 for ²H, −25.58 for ¹⁷O, 772 for ¹¹⁵In, 107 for ⁷¹Ga and 122 for ⁶⁷Zn, in mb (Pyykkö, Mol. Phys. 116, 1328, 2018), the last good to 8%. The cores are frozen, so their polarisation is left out. The atoms described are any H, any hydroxyl's O, the nearest metal to any H on metal and, where electrons are trapped, the nearby metal or pair of metals whose spheres gain most s electrons in r²SCAN. Beside an H, those must also match the metals that hold the electrons in our DFT code. If that leaves no O or no metal, the most changed one is added, which is that within 4 Å whose 1s level the defect moves most, up or down. In, Ga and Zn count as bonded to O within 2.65, 2.35 and 2.5 Å, and to H within 2.45, 2.2 and 2.25, and H to O within 1.3.", "film's_making": "The film is modelled by 7 cubic, periodic and stoichiometric cells of 180 atoms, with no surface and no hydrogen of their own. A learned potential cooled each from a melt, at 30 K/ps from 1,900 to 700 K, at no pressure. Most compositions were cooled more slowly, but those like this one then tend to crystallise. 5 more of this film's cells were dropped for beginning to crystallise. r²SCAN relaxed the cells to zero pressure, though a cube keeps a shear stress of about 1 GPa, and aged them: it put a vacancy (neutral, and +2) or a proton at each O, or a hydride beside each metal atom, relaxed, undid that and relaxed again, and kept any form that was over 0.04 eV lower with no O–O or metal–metal bond. A wider search can still find lower ones. A sputtered or ALD film isn't made so, and its structure may differ.", "known_errors": "Against PySCF's r²SCAN with all electrons in 11 small molecules, the gradients at In, Ga and Zn were on average 10 to 12% too small with the usual potentials, and 2 to 4% with semicore ones, which free the next s and p shells. With either they were about 4% too small at O, and 3% too large at H. In four cells of amorphous InGaZnO₄, semicore potentials raised In's by 10%, Ga's by 9% and Zn's by 4%. No value here is corrected for that. In five defects' cells with the usual potentials, a cutoff of 600 eV or four k-points moved an element's in r²SCAN by under 1% on average. No larger cell was tried, and no second code has repeated a film.", "lab_check": "Against seven measured couplings of Zn, Ga and O in crystalline oxides and hydroxides, r²SCAN's median miss was 20%, which misses our bar of 15%, LAK's 20% and HSE06's 18%. r²SCAN's were 20 to 26% too small at three Ga, 43% at the one Zn, and up to 17% too large at three O. With semicore potentials, which we tried afterwards, its median miss was 18%. We found none at In or H, or in a film.", "series": "Quadrupole couplings: single H atoms in oxygen vacancies in amorphous In₂O₃", "cell": {"name": "cell 2, site 152", "atoms_with_no_defect": "In72 O108", "side_Å": 13.55, "film's_density_g/cm³": 6.77}, "charge": "+1", "hydrogen_is": "H on metal", "metals_about_the_vacant_site_in_the_perfect_film": "In4", "atoms_within_4_Å_of_the_defect_or_described_below,_by_their_numbers_in_this_cell,_xyz_in_Å": "the vacant site: 0.01 0.35 0.30; H 179: 0.00 0.00 0.00; In 3: 0.66 -1.53 0.71; In 55: -1.23 -0.38 -1.80; O 112: -2.27 0.07 1.13; In 18: -1.25 1.33 2.33; O 82: 0.65 2.02 2.31; O 113: 2.43 -1.12 -0.70; O 111: -0.75 -2.39 -1.32; O 169: 0.51 -0.03 -2.88; In 42: 1.70 2.77 0.51; O 151: -0.77 -2.15 2.09; O 91: -2.09 1.51 -1.74; O 109: -0.23 3.66 0.22; O 125: 2.28 -1.23 2.12; O 142: 2.09 2.27 -1.47; In 4: 2.53 0.31 -2.35; In 61: 3.60 -0.24 0.86; O 114: -3.27 -1.21 -1.28; In 33: -3.71 0.66 -0.22; O 115: 3.44 1.80 1.13; In 35: -2.75 -1.52 2.41; O 149: 1.43 -3.64 0.60; In 0: -1.94 3.52 -1.12", "nuclei": [{"nucleus": "²H of atom 179", "is": "an H on metal", "neighbours_(and_how_many_O_each_metal_has)": "In at 1.81 Å (5 O), In at 2.21 Å (5 O); nearest O at 2.53 and 2.76 Å", "C_Q_MHz": {"r²SCAN": 0.043, "LAK": 0.045, "HSE06": 0.044}, "η": {"r²SCAN": 0.43, "LAK": 0.43, "HSE06": 0.45}}, {"nucleus": "¹⁷O of atom 112", "is": "the most changed O within 4 Å", "neighbours_(and_how_many_O_each_metal_has)": "In at 2.02 Å (4 O), In at 2.06 Å (6 O), In at 2.10 Å (5 O)", "from_the_defect_Å": 2.45, "in_the_perfect_film": "In at 2.02 Å (5 O), In at 2.03 Å (6 O), In at 2.06 Å (5 O)", "moved_from_there_Å": 0.27, "in_the_perfect_film_in_r²SCAN": {"C_Q_MHz": 5.49, "η": 0.16}, "C_Q_MHz": {"r²SCAN": 4.84, "LAK": 4.53, "HSE06": 5.06}, "η": {"r²SCAN": 0.34, "LAK": 0.36, "HSE06": 0.33}}, {"nucleus": "¹¹⁵In of atom 3", "is": "the nearest metal to an H on metal", "neighbours": "O at 2.08, 2.17, 2.24, 2.30 and 2.62 Å; H at 1.81 Å; nearest metal In at 3.21 Å", "from_the_defect_Å": 1.81, "in_the_perfect_film": "O at 2.08, 2.12, 2.17, 2.21, 2.22 and 2.51 Å; nearest metal In at 3.18 Å", "moved_from_there_Å": 0.1, "in_the_perfect_film_in_r²SCAN": {"C_Q_MHz": 218, "η": 0.15}, "C_Q_MHz": {"r²SCAN": 271, "LAK": 268, "HSE06": 285}, "η": {"r²SCAN": 0.67, "LAK": 0.68, "HSE06": 0.66}}], "other_atoms_within_4_Å": {"columns": "the atom (and its neighbours), its distance from the defect in Å, C_Q in MHz in the perfect film in r²SCAN, the same here in r²SCAN, LAK and HSE06, and η here in r²SCAN", "rows": ["In 55 (5 O and 1 H, was 5 O) 2.21 203 320 317 334 0.41", "In 18 (4 O, was 5 O) 2.58 -388 -306 -303 -326 0.85", "O 82 (In3) 2.69 6.03 6.42 6.05 6.69 0.62", "O 113 (In4) 2.76 -2.12 3.45 3.26 3.62 0.62", "O 111 (In4) 2.84 3.10 2.37 2.28 2.44 0.63", "O 169 (In3) 2.92 5.75 5.67 5.20 6.00 0.40", "In 42 (5 O) 2.96 267 308 304 321 0.34", "O 151 (In3) 3.09 4.96 4.63 4.21 4.97 0.65", "O 91 (In4) 3.11 2.88 -3.10 -2.83 -3.30 0.95", "O 109 (In4) 3.31 -2.21 -2.99 -2.83 -3.13 0.21", "O 125 (In3, was In4) 3.31 1.51 3.57 3.22 3.88 0.25", "O 142 (In3) 3.33 5.98 5.92 5.39 6.27 0.26", "In 4 (6 O) 3.47 -144 -171 -170 -179 0.56", "In 61 (4 O, was 5 O) 3.67 -201 216 214 227 0.79", "O 114 (In5, was In4) 3.71 -2.25 1.86 1.77 1.94 0.98", "In 33 (6 O) 3.77 176 180 179 188 0.49", "O 115 (In3) 3.81 6.00 5.11 4.70 5.37 0.62", "In 35 (5 O) 3.95 -279 -286 -283 -304 0.47", "O 149 (In4) 3.95 -2.11 -1.93 1.81 -2.02 0.97", "In 0 (6 O) 3.99 -200 -213 -212 -226 0.44"]}, "run_times": ["r²SCAN ground state, with core levels and field gradients, in VASP, 2 runs (180 atoms): 518 to 587 s each on 16 vCPUs (AMD EPYC).", "LAK ground state, with core levels and field gradients, in VASP (180 atoms): 519 s on 16 vCPUs (AMD EPYC).", "HSE06 ground state, with core levels and field gradients, in VASP (180 atoms): 2,592 s on 16 vCPUs (Intel Xeon)."]}